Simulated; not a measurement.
{"formula": "Sr3Al2P4", "space_group": "C2/c", "property": "point defect", "of": {"defect": "Li on Sr's site", "site": ["Sr", "4e", 0, 0.0983, 0.25]}, "method": {"name": "DD-RSH-CAM supercell at one k-point, with the atoms held where r²SCAN left them after a search in PBEsol, and corrected for its size", "program": "VASP 6.6.1, with our DFT code for the band gap and the permittivities, and pydefect 0.10.1 for the correction", "known_error": "Four deep acceptors' levels were 0.4 to 1.2 eV deeper than measured."}, "notes": ["Charges from +1 to −1 were calculated, in a supercell of 54 atoms whose images lie 10.2 Å apart. There, at one mean-value k-point, away from Γ, VASP relaxed eleven defect structures with PBEsol, and then, with r²SCAN, the best at each charge that the defect held. A relaxation stops, often at its first step in the second functional, once it is predicted to gain under 4 meV more in the first or 8 meV in the second, and that gain is counted. One that runs out of steps may have up to 50 meV left. The size correction (after Kumagai and Oba) uses a static permittivity of 13.3 to 17.2 by axis. Of two sites it is on the one that is lowest at a charge of −1, by 0.03 eV in PBEsol. Its other charges were started only there, and on another site its levels may differ.", "This Li has no valence electron left to give once the defect's charge is −1, so at +1 the further holes are on the host's atoms. Only the nearest neighbours are listed, so longer bonds may be left out.", "The remaining notes are on the crystal's structure and ground state.", "The gap in r²SCAN is typically 20 to 30% too narrow, by our tests."], "caution": "The crystal's structure or ground state is in some doubt; see the notes after the results.", "values": {"host_band_gap_eV": 2.18, "stable_charges": [1, -1], "transition_levels": [{"charges": "+1/-1", "above_valence_band_eV": 0.57, "below_conduction_band_eV": 1.61}]}, "structure": {"cell": {"a": 13.199, "b": 10.184, "c": 6.682, "beta": 91.21}, "sites": [["Sr", "4e", 0, 0.0983, 0.25], ["Sr", "8f", 0.1226, 0.3692, 0.5427], ["Al", "8f", 0.2051, 0.1231, 0.9197], ["P", "8f", 0.1186, 0.3225, 0.0237], ["P", "8f", 0.1608, 0.0789, 0.5789]], "relaxed_in": "r²SCAN", "starting_structure": "a calculated one from the Materials Project"}, "ground_state": {"method": "r²SCAN", "program": "our DFT code", "energy_above_hull_meV_per_atom": 0, "magnetic_order": "none"}, "notes_on_the_results": {"notes": ["VASP then ran DD-RSH-CAM on three of the defect's structures and on the perfect cell, with the atoms held. Those are the states that were stable in r²SCAN or might become so, and the hybrid hasn't tested any other charge. The valence-band top is the perfect cell's highest level, moved by r²SCAN's step from its k-point to the true top, and the gap of 2.2 eV is DD-RSH-CAM's by our DFT code. DD-RSH-CAM's share of exact exchange falls from 100% at short range to 14% at long range, which is the inverse of the crystal's electronic permittivity, and is half way between at 0.4 Å.", "As the Fermi level rises through the gap, the defect's charge goes from +1 to −1. (+1/−1) lies 0.57 eV above the valence-band top and 1.61 eV below the conduction-band bottom. It takes more than one electron at once (negative U), and there the charge 0 lies 0.42 eV higher.", "Counting from the valence-band top, the study from r²SCAN's energies, in HSE06's gap of 2.0 eV, has (+1/−1) at 0.42 eV. That puts (+1/−1) 1.56 eV below HSE06's conduction-band bottom.", "At a charge of −1, it has 4 P at 2.70 to 3.03 Å and 4 Al at 3.41 to 3.54 Å, where Sr had 6 P at 3.03 to 3.17 Å and 4 Al at 3.54 to 3.68 Å (of which 2 P are now 3.58 Å away), and lies 0.4 Å off the site. At a charge of +1, it has 5 P at 2.57 to 3.11 Å and 2 Al at 3.17 to 3.24 Å, where Sr had 6 P at 3.03 to 3.17 Å and 4 Al at 3.54 to 3.68 Å (of which 2 Al are now 3.99 to 4.20 Å away and 1 P is now 3.72 Å away), and lies 0.5 Å off the site, and one P atom has moved 1.0 Å towards the defect's site, and two P have formed a bond of 2.27 Å.", "The remaining notes are on the crystal's structure and ground state.", "Learned potentials relaxed some other structures of this formula and put them higher, and DFT didn't calculate them, so one may still be lower."]}, "run_times": {"this_property": ["Our DFT code, r²SCAN DFPT permittivity and Born charges with their ground state (18 atoms, 32 k-points, further k-points of its own for the field's response): 74 s on 16 vCPUs (AMD EPYC).", "Our DFT code, RPA@r²SCAN dielectric matrix at one q-point with its ground state (18 atoms, 2 k-points, 1,873 empty bands, 150 eV screening cutoff): 69 s on 16 vCPUs (AMD EPYC).", "Our DFT code, DD-RSH-CAM single point (18 atoms, 36 k-points): 90 s on 32 vCPUs (AMD EPYC).", "Our DFT code, r²SCAN single point (18 atoms, 24 k-points): 9 s on 4 vCPUs (AMD EPYC).", "Our DFT code, HSE06 single point (18 atoms, 36 k-points): 84 s on 32 vCPUs (AMD EPYC).", "Our DFT code, r²SCAN single point with band energies (18 atoms, 50 k-points, bands at 4 k-points): 13 s on 4 vCPUs (AMD EPYC).", "Our DFT code, r²SCAN DFPT Γ-point phonons, permittivity and Born charges with their ground state (18 atoms, 32 k-points, further k-points of its own for the field's response): 81 s on 16 vCPUs (AMD EPYC).", "pydefect, finite-size charge corrections, 15 runs: 2 to 4 s each on 4 vCPUs (AMD EPYC), summing to 43 s.", "Its runs, timed or not, include those on the perfect crystal, and the semilocal search for the defect's structures."]}}